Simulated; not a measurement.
{"formula": "NbV6W2", "space_group": "P-1", "property": "plasma frequency and Fermi velocity", "method": {"name": "r²SCAN", "program": "The DFT code and BoltzTraP2 26.3.1", "known_error": "In our tests on 28 metals, its plasma frequencies missed the measured ones by 13% in the median and were mostly too high, most of all in the magnets Fe and FeSn, at 1.7 and 2.6 times the measured."}, "notes": ["BoltzTraP2 interpolated the bands from 10084 irreducible k-points. The sums over the Fermi surface are at 300 K, without spin–orbit coupling. The plasma frequency is Drude's, unscreened. All electrons are taken to have one mean free path λ, which isn't calculated. Correlations that make electrons heavier are left out.", "These are the figures of the magnetic order that is given, and can change much with that order.", "The remaining notes are on the crystal's structure and ground state.", "r²SCAN can give a metal moments that are too large, or that the real one lacks, and can choose the wrong order."], "values": {"plasma_frequency_eV": 3.78, "rms_fermi_velocity_1e5_m_per_s": 2.74, "resistivity_times_mean_free_path_1e-16_ohm_m2": 10.8, "lowest_plasma_frequency_eV": 3.06, "highest_plasma_frequency_eV": 4.22, "resistivity_times_mean_free_path_along_best_axis_1e-16_ohm_m2": 8.4, "resistivity_times_mean_free_path_along_worst_axis_1e-16_ohm_m2": 16.6}, "structure": {"cell": {"a": 2.721, "b": 6.639, "c": 7.441, "alpha": 79.64, "beta": 89.95, "gamma": 82.2}, "sites": [["Nb", "1a", 0, 0, 0], ["V", "2i", 0.2141, 0.3414, 0.1103], ["V", "2i", 0.3254, 0.0017, 0.6634], ["V", "2i", 0.4463, 0.6615, 0.2232], ["W", "2i", 0.1073, 0.6698, 0.5574]], "relaxed_in": "r²SCAN", "starting_structure": "a calculated one from the Alexandria database"}, "ground_state": {"method": "r²SCAN", "program": "dft", "energy_above_hull_meV_per_atom": 64, "magnetic_order": "antiferromagnetic"}, "notes_on_the_results": {"notes": ["The plasma frequency is 4.22 eV at 13° from a, 3.95 at 14° from the normal to the ab plane and 3.06 at 8° from the normal to the ac plane, with a root mean square of 3.78. On their own k-mesh, these sums have 1.06 states per eV and atom at the Fermi level.", "The resistivity times λ is 8.40 × 10⁻¹⁶ Ω m² at 10° from a, 10.2 at 10° from c and 16.6 at 5° from the normal to the ac plane, with a harmonic mean of 10.8."]}, "run_times": {"this_property": ["r²SCAN single point with band energies, 45 runs (18 atoms, 400 k-points, spin-polarised): from 84 s (bands at 374 k-points) to 8.5 min (bands at 390 k-points) on 16 vCPUs, summing to 2.4 h.", "BoltzTraP2, band interpolation and Boltzmann transport, 3 runs (18 atoms): from 7 s (36 bands, 151 irreducible k-points) to 14 s (34 bands, 1,123 irreducible k-points) on 4 vCPUs (AMD EPYC), summing to 30 s.", "BoltzTraP2, band interpolation and Boltzmann transport, 2 runs (18 atoms, 36 bands): 1.8 min (3,511 irreducible k-points) and 4.4 min (10,084 irreducible k-points) on 32 vCPUs (AMD EPYC).", "Together these used 41 vCPU-hours."]}}